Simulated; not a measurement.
{"formula": "InGa6Sn2", "space_group": "C2/m", "property": "optical response and colour of a metal", "method": {"name": "r²SCAN", "program": "dft", "known_error": "In our tests on 21 metals, its reflectance near 633 nm missed the measured one by 4 percentage points in the median, but by 19 to 28 in copper, TiN and AuAl₂, and in an earlier test by 38 in VN."}, "notes": ["The spectrum is that of independent particles, without local fields or spin–orbit coupling. The free electrons' damping isn't calculated, but taken as 0.1 eV. The transitions between bands are smeared by 0.1 eV, and their lifetimes, which would smooth peaks and dips, are left out.", "A reflectance is a flat surface's at normal incidence, and the colour is that of its mirror reflection in daylight. They and ε are means over polarisations. The film is free-standing and has that mean ε, and the sunlight is AM1.5G. The sphere is far smaller than the wavelength, and a value for a range is a mean over photon energy.", "The lowest plasmon is taken as the first energy at which ε₁ rises through zero with an ε₂ under 2, or under 5 if that zero is sharp. The strongest peak of energy loss can lie far higher. Over 8 eV ε₁ often grazes zero, so the plasmon can be many eV wide, and another zero could have counted. Its energy hasn't been tested against measurement.", "The remaining notes are on the crystal's structure and ground state.", "r²SCAN puts grey tin, the reference for Sn, about 0.1 eV per atom too far below white tin, the metal (against the real difference in Mehl et al., arXiv:2010.07168). So a metal's formation energy can be about 0.1 eV too high for each Sn atom, as our fit to measured intermetallics also finds, with a wide scatter. That changes its energy above the hull only where elemental Sn is a competing phase."], "caution": "The crystal's structure or ground state is in some doubt; see the notes after the results.", "values": {"unscreened_plasma_energy_of_free_electrons_eV": 5.43, "least_unscreened_plasma_energy_over_polarisations_eV": 4.71, "polarisation_of_plasmon_and_onset": "in the direction in which the crystal conducts best", "lowest_plasmon_eV": 13.04, "interband_onset_eV": null, "reflectance_percent": {"450 nm": 80, "550 nm": 79, "633 nm": 78, "650 nm": 78}, "permittivity_at_633_nm": {"ε1": -30, "ε2": 36}, "interband_ε2": {"0.5 eV": 113, "0.75 eV": 103, "1 eV": 84, "1.25 eV": 79, "1.5 eV": 59, "2 eV": 34, "3 eV": 11, "5 eV": 2.8}, "plasmonic_quality_−ε1/ε2_at_633_nm": 0.83, "colour_CIELAB": {"L*": 91, "a*": 0, "b*": 0, "C*": 1}, "sunlight_absorbed_by_an_opaque_piece_percent": 21, "daylight_through_a_10_nm_film_percent": 10, "width_of_hyperbolic_range_eV": 0.0, "absorption_of_a_small_sphere_in_water_um2_per_um3": {"400 to 700 nm": 6.4, "700 to 1350 nm": 1.8}, "mean_interband_ε2_from_800_to_2500_nm": 87}, "structure": {"cell": {"a": 12.677, "b": 6.879, "c": 4.793, "beta": 82.56}, "sites": [["In", "2a", 0, 0, 0], ["Ga", "4h", 0, 0.2978, 0.5], ["Ga", "8j", 0.1777, 0.1955, 0.6925], ["Sn", "4i", 0.3548, 0, 0.9261]], "relaxed_in": "r²SCAN", "starting_structure": "a calculated one from the Alexandria database"}, "ground_state": {"method": "r²SCAN", "program": "dft", "energy_above_hull_meV_per_atom": 131, "magnetic_order": "none"}, "notes_on_the_results": {"notes": ["The free electrons' plasma energy is 5.43 eV (6.5 nearly perpendicular to the bc plane, 4.9 along b and 4.7 at 9° from c). The plasmon is given for light polarised in the direction in which the crystal conducts best. With the transitions between bands, the lowest plasmon lies at 13.04 eV, where that polarisation's ε₁ rises through zero and ε₂, with the free electrons' part, is 0.15.", "For light polarised in the direction in which the crystal conducts best, the ε₂ of the transitions between bands is already over 1 at 0.3 eV, the lowest energy that is looked at, so no onset is given. A clear window, in which it stays under 1 just above the plasmon, is looked for only where the plasmon lies under 5 eV.", "At 633 nm, depending on the polarisation, the reflectance runs from 76 to 81%, a contrast of 4 points by the unrounded values.", "The absorption of a small sphere of it in water has no strong, clear peak between 0.5 and 5 eV, but rises to 80 μm² per μm³ by 5 eV. The sphere's plasmon needs ε₁ near −3.5 and a small ε₂.", "From 0.99 eV to 1.20 eV, ε₁ is negative for one polarisation and positive for another, and that is the widest of several such stretches. But to count as hyperbolic it has to be larger in size than ε₂ in both, and no such range is 0.05 eV wide. Within that stretch it comes nearest at 1.08 eV, where ε is −46 + 91i nearly perpendicular to the bc plane and 7.6 + 83i along b.", "The remaining notes are on the crystal's structure and ground state.", "The crystal's relaxation moved far from the starting structure."]}, "run_times": {"this_property": ["r²SCAN single point with independent-particle optics (9 atoms, 320 k-points, 160-point k-mesh for the optics, 120 bands, k·p interpolation between the k-points): 3.3 min on 4 vCPUs (Intel Xeon)."]}}